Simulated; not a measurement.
{"formula": "YFeO3", "space_group": "P6_3/mmc", "property": "electric field gradients and quadrupole couplings", "method": {"name": "r²SCAN+U (U = 2.5 eV on Fe)", "program": "dft", "known_error": "In our tests on 74 crystals, none a known magnet or with a U, 83 quadrupole couplings lay typically 10% from the measured ones, but small ones can be far off, and in four salts with nearly degenerate d orbitals Fe's Mössbauer splittings were mostly 1.6 to 3 times too large."}, "notes": ["The gradients are for atoms at rest. Vzz is the tensor's principal value of largest size. A coupling is the size of eQVzz/h, for the isotope's tabulated quadrupole moment Q (Stone, IAEA, INDC(NDS)-0833, 2021). A site's number counts its element's sites in the structure's order.", "The gradients are those of the magnetic state, whose order, uneven filling of the orbitals or slight distortion can give a site a gradient or an asymmetry that the structure's symmetry forbids. Where it makes a site's atoms differ, the largest is given. An NQR line leaves out the hyperfine field of that order, which would split it.", "The remaining notes are on the crystal's structure and ground state.", "In our tests on oxides, the gap in r²SCAN with a U missed measured ones by 0.5 eV on average, and was about as often too wide as too narrow.", "r²SCAN+U can choose the wrong magnetic order, or give one to a crystal that really has none."], "caution": "The crystal's structure or ground state is in some doubt; see the notes after the results.", "structure": {"cell": {"a": 3.526, "c": 11.719}, "sites": [["Y", "2a", 0, 0, 0], ["Fe", "2c", "1/3", "2/3", 0.25], ["O", "2b", 0, 0, 0.25], ["O", "4f", "1/3", "2/3", 0.0856]], "relaxed_in": "r²SCAN+U (U = 2.5 eV on Fe)", "starting_structure": "a calculated one from the Materials Cloud three-dimensional crystals database, as copied in the data set Massive Atomic Diversity"}, "values": {"sites": {"Y": {"Vzz_1e21_V_per_m2": 11.7, "asymmetry": 0.0}, "Fe": {"Vzz_1e21_V_per_m2": -10.7, "asymmetry": 0.24}, "O1": {"Vzz_1e21_V_per_m2": -7.44, "asymmetry": 0.17, "Vzz_axis": "along c", "isotope": "17O", "quadrupole_coupling_size_MHz": 4.6, "highest_NQR_line_MHz": 1.37}, "O2": {"Vzz_1e21_V_per_m2": 2.44, "asymmetry": 0.03, "Vzz_axis": "along c (towards a neighbouring Fe)", "isotope": "17O", "quadrupole_coupling_size_MHz": 1.51, "highest_NQR_line_MHz": 0.452}}}, "ground_state": {"method": "r²SCAN+U", "program": "dft", "energy_above_hull_meV_per_atom": 43, "magnetic_order": "antiferromagnetic"}, "notes_on_the_results": {"notes": ["By Löwdin's projections, O1's p orbital along the axis of Vzz holds 1.81 electrons, and the two across it 1.69 each on average; O2's p orbital along the axis of Vzz holds 1.67 electrons, and the two across it 1.71 each on average. These counts move charge from anions to cations, so they compare only between sites with like neighbours, and to about 0.03 electron. In our tests an imbalance of under 0.2 electron followed the gradient poorly.", "The remaining notes are on the crystal's structure and ground state.", "The crystal lies 43 meV per atom above another structure of this formula, a measured one (COD 2101386) in space group Pnma.", "A non-collinear magnetic order, of which none was calculated, is likely to be lower.", "In its magnetic order, a distortion shifts atoms by up to 0.03 Å, which is averaged out in the structure that is given."]}, "run_times": {"this_property": ["r²SCAN+U single point with electric field gradients (20 atoms, 162 k-points, spin-polarised): 22 s on 16 vCPUs (AMD EPYC).", "r²SCAN+U single point (20 atoms, 162 k-points, spin-polarised): 26 s on 16 vCPUs (AMD EPYC).", "Together these used 13 vCPU-minutes."]}}